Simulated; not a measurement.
{"formula": "Ni3Mn2W(PO4)6", "space_group": "P1", "property": "relaxed structure and formation energy", "method": {"name": "r²SCAN+U (U = 2.4 eV on Ni, 1.7 eV on Mn and 3 eV on W)", "program": "dft", "known_error": "On oxides and halides with a U in our tests, it missed measured formation enthalpies by 0.03 eV per atom and volumes by 1% on average. Its competing phases and elements may have used any of our builds. Put on one zero, their energies agreed within 0.13 meV per atom in nine of ten, but about one magnetic run in fifty ended in another state."}, "notes": ["A learned potential took the relaxation's first steps, and DFT finished it. No distortion of lower symmetry was looked for, except any that an order of spins or orbitals brings, so the crystal may be unstable against one.", "The values with spin–orbit coupling rest on a further run, with no atom moved and the spins started along c. All the others leave it out.", "The hull is built from a list of measured and predicted phases of these elements, in the same method. Most of those were relaxed by a learned potential and then loosely by DFT, which in a few left the potential's cell as it was.", "The energies of the metals with a U, and of O₂, F₂ and Cl₂, each have a shift that is fitted to measured formation enthalpies.", "A label such as Ni1 counts that element's sites, in the structure's order.", "The formation energy is relative to Ni's fitted energy, Mn's fitted energy, W's fitted energy, black P (measured enthalpies usually start from red P or else from white P, which lies higher) and O₂'s fitted energy.", "The formation energy isn't corrected for spin–orbit coupling.", "In our tests on oxides, the gap in r²SCAN with a U missed measured ones by 0.5 eV on average, and was about as often too wide as too narrow.", "r²SCAN+U can choose the wrong magnetic order, or give one to a crystal that really has none.", "With a U, an order of the d orbitals can distort a crystal far more than it really does."], "caution": "Some of these results are doubtful; see the notes after them.", "structure": {"cell": {"a": 8.4, "b": 8.438, "c": 8.56, "alpha": 118.81, "beta": 91.17, "gamma": 118.85}, "sites": [["Ni", "1a", 0, 0, 0], ["Ni", "1a", 0.2219, 0.5798, 0.7877], ["Ni", "1a", 0.7209, 0.5786, 0.2893], ["Mn", "1a", 0.3571, 0.3052, 0.6644], ["Mn", "1a", 0.8566, 0.2879, 0.1409], ["W", "1a", 0.5055, 0.0022, 0.4991], ["P", "1a", 0.1081, 0.7882, 0.603], ["P", "1a", 0.3103, 0.4933, 0.1032], ["P", "1a", 0.41, 0.0798, 0.1753], ["P", "1a", 0.6184, 0.781, 0.6887], ["P", "1a", 0.8272, 0.4941, 0.8946], ["P", "1a", 0.9115, 0.0811, 0.387], ["O", "1a", 0.0701, 0.9277, 0.7645], ["O", "1a", 0.1026, 0.2571, 0.5456], ["O", "1a", 0.1123, 0.3433, 0.1059], ["O", "1a", 0.1743, 0.661, 0.627], ["O", "1a", 0.2533, 0.1137, 0.1603], ["O", "1a", 0.2738, 0.9592, 0.5673], ["O", "1a", 0.2966, 0.4645, 0.9121], ["O", "1a", 0.3706, 0.7332, 0.2645], ["O", "1a", 0.3732, 0.864, 0.0302], ["O", "1a", 0.4472, 0.1202, 0.3814], ["O", "1a", 0.455, 0.6113, 0.7099], ["O", "1a", 0.4635, 0.4676, 0.1523], ["O", "1a", 0.5361, 0.8823, 0.6209], ["O", "1a", 0.6129, 0.2586, 0.1971], ["O", "1a", 0.6181, 0.2934, 0.7326], ["O", "1a", 0.6846, 0.6708, 0.5378], ["O", "1a", 0.7436, 0.0933, 0.467], ["O", "1a", 0.7713, 0.9815, 0.8783], ["O", "1a", 0.8135, 0.4557, 0.0566], ["O", "1a", 0.8386, 0.6952, 0.9426], ["O", "1a", 0.8636, 0.8584, 0.3135], ["O", "1a", 0.8959, 0.1216, 0.2312], ["O", "1a", 0.9512, 0.6135, 0.4076], ["O", "1a", 0.9729, 0.4585, 0.8175]], "relaxed_in": "r²SCAN+U (U = 2.4 eV on Ni, 1.7 eV on Mn and 3 eV on W)", "before_relaxation": {"source": "a calculated one from the Materials Project", "space_group": "R3", "cell": {"a": 8.723, "c": 21.11}, "sites": [["Ni", "3a", 0, 0, 0], ["Ni", "3a", 0, 0, 0.2121], ["Ni", "3a", 0, 0, 0.4978], ["Mn", "3a", 0, 0, 0.3555], ["Mn", "3a", 0, 0, 0.8632], ["W", "3a", 0, 0, 0.712], ["P", "9b", 0.007, 0.7127, 0.104], ["P", "9b", 0.038, 0.3682, 0.269], ["O", "9b", 0.0081, 0.8309, 0.7729], ["O", "9b", 0.01, 0.1883, 0.6631], ["O", "9b", 0.0293, 0.1903, 0.283], ["O", "9b", 0.1338, 0.6679, 0.7098], ["O", "9b", 0.1337, 0.6741, 0.8321], ["O", "9b", 0.1388, 0.4622, 0.2103], ["O", "9b", 0.1631, 0.4802, 0.5999], ["O", "9b", 0.1669, 0.6813, 0.0973]]}}, "values": {"formation_energy_eV_per_atom": -2.112, "energy_above_hull_meV_per_atom": 110, "band_gap_eV": 0.12, "gap_is_direct": false, "least_direct_gap_eV": 0.14, "density_g_per_cm3": 3.93, "volume_Å3_per_atom": 12.21, "magnetic_order": "ferromagnetic", "kind_of_order_is_decided_in_this_method": true, "net_moment_μB_per_formula_unit": 14.0, "band_gap_with_spin_orbit_eV": 0.12, "dimensions_of_bonding": 3, "is_polar": true, "nearest_neighbours_Å": {"P–O": 1.49, "W–O": 1.85, "Ni–O": 1.92, "Mn–O": 2.03}, "neighbours": {"Ni1": "6 O at 1.99 to 2.21 Å [NiO₆ octahedron, uneven bonds, angles 72 to 101°]", "Ni2 and Ni3": "6 O at 1.92 to 2.13 Å [NiO₆ octahedron, uneven bonds, angles 74 to 101°]", "Mn1": "6 O at 2.11 to 2.54 Å", "Mn2": "6 O at 2.03 to 2.27 Å [MnO₆ octahedron, uneven bonds, angles 73 to 108°]", "W": "6 O at 1.85 to 1.97 Å [WO₆ octahedron, angles 81 to 95°]", "P1, P2, P3, P4, P5 and P6": "4 O at 1.49 to 1.63 Å", "O1, O4, O5, O9, O12, O16, O20, O21 and O24": "1 P at 1.49 to 1.51 Å and 1 Ni at 1.92 to 2.02 Å (P–O–Ni 146 to 154°)", "O2, O3, O7, O11, O14, O18, O19 and O22": "1 P at 1.51 to 1.57 Å, 1 Mn at 2.03 to 2.19 Å and 1 Ni at 2.01 to 2.21 Å", "O6, O10 and O15": "1 P at 1.62 to 1.63 Å, 1 W at 1.91 to 1.97 Å (P–O–W 137 to 138°) and 1 Mn at 2.32 to 2.54 Å", "O8, O13 and O17": "1 P at 1.60 to 1.61 Å and 1 W at 1.85 to 1.87 Å (P–O–W 157 to 160°)", "O23": "1 P at 1.54 Å, 1 Ni at 1.98 Å (P–O–Ni 133°) and 1 Mn at 2.27 Å"}, "shortest_distances_of_other_pairs_Å": {"Ni–Mn": 2.83, "Mn–W": 3.12}, "lowest_mixture_of_other_formulas": [{"formula": "Ni2P2O7", "space_group": "P2_1/c", "share_of_atoms": 0.458, "formation_energy_eV_per_atom": -2.1, "structure_is_from": "the Materials Project"}, {"formula": "MnPO4", "space_group": "P2_1/c", "share_of_atoms": 0.333, "formation_energy_eV_per_atom": -2.34, "structure_is_by_analogy": true}, {"formula": "W2O3(PO4)2", "space_group": "Pnma", "share_of_atoms": 0.208, "formation_energy_eV_per_atom": -2.304, "structure_is_from": "the Materials Project"}], "energy_above_that_mixture_meV_per_atom": 110}, "notes_on_the_results": {"notes": ["The crystal's relaxation began in space group R3 with 36 atoms in the primitive cell, and didn't keep that symmetry.", "Through its 6 O, each Ni shares a face with 1 Mn, and corners with 6 P. Through its 6 O, Mn1 shares faces with 1 Ni and 1 W, and corners with 6 P. Through its 6 O, Mn2 shares faces with 2 Ni, and corners with 6 P. Through its 6 O, W shares a face with 1 Mn, and corners with 6 P. Through its 4 O, each P shares corners with 3 Ni, 2 Mn and 1 W.", "No other structure of this formula was found to lie lower.", "Occupations of the d shells' natural orbitals, out of 1 for each spin, with U = 1.7 eV on Mn and 2.4 eV on Ni and 3 eV on W: Ni2, majority 1.00 × 3, 0.99, 0.87 and minority 1.00 × 2, 0.99, 0.16, 0.14; Ni1, majority 1.00 × 3, 0.99 × 2 and minority 1.00 × 3, 0.12, 0.10; Ni3, majority 1.00 × 3, 0.98, 0.92 and minority 1.00 × 2, 0.99, 0.14, 0.13; Mn2, majority 1.00 × 2, 0.99, 0.97, 0.59 and minority 0.16, 0.11, 0.05, 0.04 × 2. Other sites are left out.", "The electrons with a U may settle in several states, and this is the lowest that a search found in this cell. The orbitals with a U have less symmetry than the starting structure, and the atoms were free to follow.", "The band gap is indirect, from a point near k = (0.34, −0.19, 0.45) to a point near k = (0.11, −0.18, 0.51). At their nearest, the two edges' k-points lie 0.19 Å⁻¹ apart. Both edges of the gap belong to the majority spin. The least direct gap within one spin lies at a point near k = (0.39, −0.29, 0.45). Here k is in the reciprocal axes of the conventional cell.", "Spin–orbit coupling changes the gap by at most a third, and on average narrows the direct gaps by under a third of the least one, so the bands are taken not to be inverted by it. Its band edges weren't searched for again with spin–orbit coupling, so its gap with that may be too wide."]}, "run_times": {"relaxation_and_ground_state": ["The learned potential PET-OMat, first guess at the structure, which DFT may not use (36 atoms): 11 s on 4 vCPUs (AMD EPYC).", "r²SCAN+U single point, 61 runs (spin-polarised): from 16 s (36 atoms, 3×3×3 k-mesh) to 6.9 min (72 atoms, 108 k-points) on 16 vCPUs, summing to 80 min.", "r²SCAN+U search for the lowest filling of the orbitals, 2 runs (36 atoms, spin-polarised, light settings): 5.5 min (9 k-points) and 7.5 min (8 k-points) on 4 vCPUs (AMD EPYC).", "r²SCAN+U search for the lowest filling of the orbitals (72 atoms, 4 k-points, spin-polarised, light settings): 65 s on 16 vCPUs (AMD EPYC).", "r²SCAN+U relaxation, 9 runs (spin-polarised): from 93 s (36 atoms, 98 k-points, 9 steps) to 25 min (72 atoms, 60 k-points, 22 steps) on 16 vCPUs (AMD EPYC), summing to 58 min.", "r²SCAN+U single point, 2 runs (36 atoms, 4×4×4 k-mesh, spin-polarised, light settings): 58 to 59 s each on 16 vCPUs (AMD EPYC).", "r²SCAN+U single point with band energies, 4 runs (36 atoms, spin-polarised): from 52 s (3×3×3 k-mesh, bands at 22 k-points) to 5.0 min (5×5×5 k-mesh, bands at 232 k-points) on 16 vCPUs (AMD EPYC), summing to 11 min.", "r²SCAN+U+SOC single point with band energies (36 atoms, 3×3×3 k-mesh, bands at 22 k-points): 2.0 min on 16 vCPUs (AMD EPYC).", "Together these used 42 vCPU-hours."]}}